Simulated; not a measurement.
{"formula": "Cu2GaSeS2", "space_group": "Cc", "property": "orbital make-up of the electronic states", "method": {"name": "r²SCAN, with Löwdin's projections of the states", "program": "our DFT code", "known_error": "In our tests on 61 crystals, our DFT code and VASP agreed within 0.05 eV on a centre and 1 point on a share nine times in ten, but another choice of orbitals often changes a share by 10 to 60% of itself, and typically moves a centre by 0.1 eV, or by 0.3 for an early metal's d and 0.7 for a metal's p."}, "notes": ["Our DFT code projects the states on free atoms' orbitals, made orthogonal by Löwdin's method, and our own script averages over energy, so counts and shares are approximate.", "A shell's centre is the mean energy of the middle 80% of its filled states, over all its element's atoms, and its marks are the means around their 10% and 90% points. Its count includes its share of the bonds, so a formally empty shell has one too.", "Energies are from the Fermi level, and states are counted down to −12 eV, or −17 for Ga 4s, Ga 4p, Se 4p and S 3p. A shell may have gaps between its marks, so its centre is a mean and needn't be a level. Weight in a distant band can pull a mark far out, and the centre too.", "Densities of states are of both spins, and are converged to about 5%, except beside narrow peaks and in dips. Those at the Fermi level are averaged over about 0.1 eV, so beside a steep edge they take in its tail.", "The rest of the states lies in shells that aren't named, such as most elements' outer s, or in no orbital, as between the atoms. Most metals' empty p shells aren't projected on, so their neighbours' counts and shares take in part of that weight.", "These states are calculated without spin–orbit coupling, which would split Se 4p."], "structure": {"cell": {"a": 6.57, "b": 11.402, "c": 6.488, "beta": 108.93}, "sites": [["Cu", "4a", 0, 0.0922, 0], ["Cu", "4a", 0.0041, 0.2573, 0.4819], ["Ga", "4a", 0.4955, 0.0851, 0.4945], ["Se", "4a", 0.3804, 0.4152, 0.1148], ["S", "4a", 0.3701, 0.0838, 0.1151], ["S", "4a", 0.3689, 0.2482, 0.6147]], "relaxed_in": "r²SCAN", "starting_structure": "a calculated one from the Open Quantum Materials Database"}, "values": {"filled_shells": {"Cu 3d": {"electrons_per_atom": 9.6, "centre_eV": -2.23, "lower_mark_eV": -4.0, "upper_mark_eV": -0.9}, "Ga 4s": {"electrons_per_atom": 1.0, "centre_eV": -8.09, "lower_mark_eV": -14.3, "upper_mark_eV": -3.7}, "Ga 4p": {"electrons_per_atom": 1.7, "centre_eV": null, "lower_mark_eV": null, "upper_mark_eV": -1.8}, "Se 4p": {"electrons_per_atom": 4.7, "centre_eV": -3.28, "lower_mark_eV": -5.6, "upper_mark_eV": -0.5}, "S 3p": {"electrons_per_atom": 4.7, "centre_eV": -3.91, "lower_mark_eV": -6.2, "upper_mark_eV": -0.9}}, "states_at_the_fermi_level_per_eV_per_atom": 0.49, "mean_states_per_eV_per_atom_in_ranges_from_the_fermi_level": {"−1.5 to 0 eV": 0.86, "−0.3 to 0 eV": 0.56, "0 to 0.3 eV": 0.44, "0 to 1.5 eV": 0.11}, "shares_at_the_fermi_level_percent": {"Cu 3d": 41, "S 3p": 28, "Se 4p": 25, "Ga 4p": 1, "the rest": 4}, "states_at_the_fermi_level_per_eV_per_atom_of_its_element": {"Cu 3d": 0.6, "Ga 4s": 0.01, "Ga 4p": 0.042, "Se 4p": 0.74, "S 3p": 0.4}}, "ground_state": {"method": "r²SCAN", "program": "our DFT code", "energy_above_hull_meV_per_atom": 6, "magnetic_order": "none"}, "notes_on_the_results": {"notes": ["Part of Ga 4p lies far down, among the s bands, which pull its lower mark down to −13.7 eV, and can pull its centre too, which comes out at −6.77 eV, so neither is given as a value.", "Within 1.5 eV of the Fermi level the density of states, per eV and atom and averaged over about 0.1 eV, is highest (1.24) at the lower end of that range. Within 1.5 eV of the Fermi level it is lowest (0.000) at +1.25 eV.", "The remaining notes are on the crystal's structure and ground state.", "Another structure of this formula, one from OQMD in space group Cc too but with its atoms arranged differently, lies 5 meV per atom below the crystal."]}, "run_times": {"this_property": ["Our DFT code, r²SCAN single point with density of states (12 atoms, 294 k-points, 1,584-point k-mesh for the density of states): 1.9 min on 16 vCPUs (AMD EPYC)."]}}